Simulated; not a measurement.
{"material": "amorphous C₅₃H₄₀Si₇ at 1.831 g/cm³", "family": "covalent amorphous films", "design": {"base": "C", "second": "H", "second_percent": 40, "third": "Si", "third_percent": 7, "fourth": null, "fourth_percent": 0, "packing": 76}, "nominal_atomic_percent": {"C": 53.0, "H": 40.0, "Si": 7.0}, "method": "One cell of this glass, which learned potentials quenched from the melt and DFT then relaxed. One cell's values scatter about the glass's. Springs hindered gas molecules from forming while it was hot, and where there is Si they also hinder any O from bonding to C or H. The density is an input. So fast a quench leaves far more dangling bonds than a real film has, and the composition may really crystallise or unmix. VASP then calculated the cells in r²SCAN+rVV10 at one k-point, without spin. A cell counts as relaxed if no force is over 0.15 eV/Å. A learned potential proposes how the ions follow a strain or a field, and directions in which it slides are pinned. That can leave one cell's modulus a fifth too high. The moduli are Voigt's averages, an upper bound. Neighbours are counted within 0.4 Å of the sum of their covalent radii but not across four-membered rings, and their means are over the atoms other than hydrogen. The mean bond length averages each kind of bond's median, and leaves out bonds to hydrogen. The formation energy is from the elements' crystals and molecules, whose runs had their own cutoff and k-meshes, with no correction. The electrons' responses are plain r²SCAN's. The spectrum is of independent electrons on a finer mesh, with the empty bands raised by HSE06's shift. The index is at 633 nm, from ε∞ in a finite field, with that spectrum's dispersion. A defect's absorption can pull a cell's index below √ε∞.", "check_against_measurements": {"summary": "Against measurements on deposited films, at their measured densities, this method's mean error, and its root-mean-square error in a change, were: Young's modulus 15% high and 31% (9 cases, and 4 with no value); index 31% high and 76% (10 cases, and 7 with no value); dielectric constant κ 4% low and 23% (13 cases, and 1 with no value). Over amorphous materials of all sorts, they were 1% high and 2% for 50 bond lengths, and 1% high and 13% for 53 coordination numbers. The index did no better than predicting no change. No formation energy or thermal conductivity was compared.", "properties": {"Young's modulus": {"bar": "missed, with an error in a change of 31%, against a bar of 22% and 143% for predicting no change", "least_change_taken_as_resolved": "37%"}, "dielectric constant κ": {"bar": "missed, with an error in a change of 23%, against a bar of 15% and 40% for predicting no change", "least_change_taken_as_resolved": "27%"}, "mean bond length": {"bar": "missed, with an error in a change of 2.7% among films, against a bar of 2% and 22% for predicting no change", "least_change_taken_as_resolved": "4%"}, "mean coordination number": {"bar": "missed, with an error in a change of 13% (15% among films), against a bar of 10% and 69% for predicting no change", "least_change_taken_as_resolved": "17%"}}, "failed": {"refractive index": "an error in a change of 76%, against a bar of 3.5% and 18% for predicting no change"}}, "atoms_in_the_cell": {"C": 74, "H": 56, "Si": 10}, "density_g_per_cm3": 1.831, "youngs_modulus_gpa": 118.351, "mean_coordination": 3.5, "mean_bond_length_angstrom": 1.637, "formation_energy_ev_per_atom": 0.171, "pressure_gpa": 1.639, "bulk_modulus_gpa": 78.805, "shear_modulus_gpa": 47.352, "hse06_gap_between_levels_at_gamma_ev": 0.468, "failures": ["It gave no response to a field. Its ε∞ was very uneven or far too large, as a level in the gap can make it, and is left out."], "structure_from_the_learned_potential": {"cubic_cell_side_angstrom": 10.36, "positions_angstrom": {"C": [[4.643, 0.092, 2.785], [3.948, 7.859, 7.344], [6.979, 0.336, 1.01], [1.139, 6.228, 9.49], [9.104, 8.807, 7.481], [6.629, 5.092, 6.557], [2.084, 3.056, 6.55], [8.631, 2.595, 6.295], [3.562, 9.618, 5.388], [5.384, 7.968, 7.248], [3.236, 6.843, 8.074], [3.171, 8.899, 6.699], [3.687, 7.211, 4.499], [10.066, 7.333, 3.044], [6.677, 2.978, 9.527], [4.131, 8.203, 1.973], [2.394, 0.97, 1.196], [7.676, 5.919, 10.35], [7.305, 9.701, 2.166], [9.605, 6.18, 2.329], [1.856, 9.002, 7.057], [9.027, 4.992, 3.1], [4.202, 4.872, 3.806], [0.37, 1.264, 5.839], [4.034, 5.971, 0.914], [2.203, 2.131, 2.016], [7.565, 1.67, 1.585], [4.667, 8.662, 0.667], [0.905, 8.001, 0.966], [0.942, 9.637, 2.643], [0.739, 10.09, 3.905], [1.915, 7.048, 8.522], [4.116, 9.076, 3.02], [6.326, 5.321, 0.058], [5.385, 6.314, 0.4], [8.859, 3.78, 8.435], [10.174, 7.99, 7.705], [9.035, 5.271, 0.043], [7.228, 3.221, 3.609], [1.699, 10.135, 1.45], [1.22, 8.134, 7.943], [3.637, 6.814, 2.119], [3.878, 5.52, 8.242], [2.765, 0.621, 5.255], [1.734, 4.433, 3.796], [7.324, 7.351, 4.292], [7.071, 1.992, 3.024], [8.167, 8.131, 6.491], [0.586, 6.765, 0.294], [5.792, 9.287, 6.992], [1.319, 0.831, 4.697], [9.902, 6.013, 0.961], [9.778, 7.542, 4.502], [7.648, 4.419, 2.762], [5.694, 7.684, 0.178], [3.706, 8.623, 4.293], [8.561, 7.648, 5.091], [7.827, 2.807, 8.806], [3.503, 1.033, 0.179], [0.748, 4.797, 9.211], [9.598, 4.617, 9.364], [1.112, 1.968, 6.979], [7.619, 7.001, 9.22], [9.943, 0.084, 9.244], [6.789, 8.102, 9.789], [3.859, 6.298, 3.496], [9.241, 3.642, 7.133], [0.434, 8.288, 2.285], [5.967, 4.03, 10.135], [3.098, 3.768, 3.697], [9.577, 2.058, 5.239], [1.662, 9.081, 0.519], [3.209, 2.905, 2.503], [8.801, 10.065, 8.304]], "H": [[7.643, 4.129, 1.72], [0.391, 2.374, 7.683], [7.692, 6.544, 0.884], [6.92, 8.701, 2.009], [4.929, 3.779, 10.317], [0.297, 7.714, 5.119], [1.66, 1.238, 7.574], [4.223, 2.725, 2.152], [3.886, 5.012, 7.274], [7.397, 8.889, 6.263], [5.044, 4.56, 3.186], [2.062, 9.157, 9.887], [9.721, 4.169, 2.925], [1.503, 4.93, 2.852], [0.938, 3.726, 3.987], [3.686, 2.064, 10.248], [4.905, 5.582, 8.568], [4.566, 4.872, 4.834], [3.274, 6.177, 0.156], [7.535, 7.261, 3.233], [3.611, 6.839, 5.507], [1.063, 4.504, 8.219], [10.259, 0.37, 6.26], [8.655, 1.527, 1.654], [9.083, 5.226, 4.166], [7.419, 2.51, 0.932], [0.049, 9.485, 4.476], [10.068, 9.69, 10.019], [8.642, 7.326, 9.082], [1.704, 5.19, 4.578], [9.954, 2.889, 4.642], [2.533, 6.898, 2.068], [8.385, 9.628, 2.314], [9.974, 4.309, 6.692], [5.637, 5.318, 6.152], [6.556, 8.113, 4.426], [9.979, 6.966, 7.382], [3.263, 0.471, 9.633], [0.539, 0.168, 8.736], [3.344, 4.885, 8.942], [1.565, 3.938, 6.181], [6.891, 5.198, 2.861], [1.21, 9.652, 6.505], [3.972, 0.854, 3.159], [2.639, 3.376, 7.429], [3.943, 4.914, 1.154], [3.875, 8.618, 10.266], [1.391, 1.702, 4.048], [6.052, 2.084, 9.558], [1.252, 4.111, 9.915], [9.056, 1.407, 4.535], [6.869, 6.417, 4.622], [2.673, 0.768, 6.33], [9.741, 1.035, 9.739], [6.39, 4.544, 7.481], [1.201, 2.274, 2.402]], "Si": [[5.771, 0.454, 7.979], [5.373, 2.086, 6.279], [7.092, 3.457, 5.55], [5.404, 10.254, 5.511], [6.389, 0.301, 3.502], [5.021, 0.135, 0.968], [7.271, 9.887, 9.622], [6.966, 6.846, 7.366], [7.935, 1.348, 7.615], [3.343, 2.465, 5.261]]}}, "structure_relaxed_by_dft": {"cubic_cell_side_angstrom": 10.36, "positions_angstrom": {"C": [[4.649, 0.096, 2.79], [3.942, 7.865, 7.346], [6.966, 0.326, 0.989], [1.152, 6.243, 9.499], [9.103, 8.798, 7.466], [6.644, 5.105, 6.545], [2.058, 3.049, 6.572], [8.642, 2.624, 6.285], [3.554, 9.609, 5.387], [5.39, 7.993, 7.286], [3.249, 6.853, 8.086], [3.15, 8.874, 6.689], [3.705, 7.214, 4.513], [10.105, 7.334, 3.063], [6.697, 2.997, 9.507], [4.083, 8.212, 1.964], [2.373, 0.992, 1.19], [7.681, 5.928, 10.351], [7.302, 9.685, 2.146], [9.645, 6.162, 2.339], [1.827, 8.956, 7.012], [9.03, 4.988, 3.107], [4.187, 4.871, 3.833], [0.366, 1.252, 5.857], [4.024, 5.944, 0.949], [2.176, 2.145, 2.022], [7.568, 1.657, 1.571], [4.623, 8.66, 0.642], [0.905, 8.015, 0.963], [0.928, 9.654, 2.645], [0.755, 10.096, 3.916], [1.924, 7.056, 8.527], [4.087, 9.086, 3.009], [6.323, 5.326, 0.061], [5.371, 6.318, 0.417], [8.895, 3.819, 8.424], [10.148, 7.957, 7.717], [9.044, 5.269, 0.053], [7.217, 3.226, 3.587], [1.682, 10.158, 1.448], [1.2, 8.108, 7.929], [3.622, 6.807, 2.13], [3.878, 5.511, 8.227], [2.776, 0.626, 5.273], [1.723, 4.456, 3.835], [7.352, 7.33, 4.28], [7.07, 1.987, 3.012], [8.161, 8.142, 6.478], [0.583, 6.783, 0.293], [5.757, 9.321, 7.008], [1.32, 0.842, 4.708], [9.921, 6.009, 0.978], [9.804, 7.546, 4.517], [7.649, 4.423, 2.745], [5.653, 7.677, 0.167], [3.67, 8.635, 4.298], [8.577, 7.649, 5.091], [7.868, 2.842, 8.814], [3.493, 1.062, 0.169], [0.766, 4.807, 9.218], [9.623, 4.635, 9.371], [1.103, 1.945, 7.008], [7.612, 6.985, 9.213], [9.973, 0.07, 9.233], [6.744, 8.105, 9.75], [3.857, 6.302, 3.511], [9.263, 3.686, 7.12], [0.443, 8.29, 2.304], [5.97, 4.035, 10.133], [3.079, 3.779, 3.711], [9.586, 2.055, 5.244], [1.642, 9.097, 0.513], [3.177, 2.926, 2.507], [8.814, 10.078, 8.295]], "H": [[7.668, 4.131, 1.7], [0.392, 2.321, 7.742], [7.703, 6.563, 0.885], [6.889, 8.689, 1.999], [4.927, 3.778, 10.297], [0.32, 7.739, 5.139], [1.674, 1.203, 7.575], [4.194, 2.753, 2.148], [3.821, 5.008, 7.253], [7.394, 8.889, 6.239], [5.044, 4.548, 3.232], [2.039, 9.18, 9.876], [9.718, 4.154, 2.941], [1.501, 4.981, 2.901], [0.922, 3.749, 4.017], [3.676, 2.1, 10.237], [4.924, 5.544, 8.5], [4.523, 4.882, 4.873], [3.244, 6.084, 0.191], [7.571, 7.261, 3.217], [3.675, 6.841, 5.525], [1.073, 4.513, 8.218], [10.252, 0.352, 6.268], [8.657, 1.488, 1.655], [9.074, 5.223, 4.178], [7.451, 2.506, 0.918], [0.107, 9.461, 4.507], [10.091, 9.662, 9.998], [8.634, 7.343, 9.093], [1.702, 5.197, 4.638], [9.973, 2.869, 4.623], [2.511, 6.874, 2.088], [8.388, 9.595, 2.272], [9.989, 4.356, 6.66], [5.633, 5.312, 6.168], [6.559, 8.07, 4.426], [9.943, 6.926, 7.395], [3.257, 0.511, 9.611], [0.57, 0.145, 8.718], [3.358, 4.877, 8.944], [1.521, 3.935, 6.231], [6.89, 5.209, 2.829], [1.177, 9.57, 6.419], [3.987, 0.876, 3.152], [2.639, 3.357, 7.443], [3.982, 4.89, 1.231], [3.832, 8.618, 10.237], [1.384, 1.713, 4.056], [6.092, 2.085, 9.534], [1.282, 4.124, 9.921], [9.05, 1.398, 4.549], [6.931, 6.372, 4.593], [2.656, 0.728, 6.35], [9.797, 1.022, 9.749], [6.44, 4.533, 7.467], [1.165, 2.274, 2.402]], "Si": [[5.857, 0.542, 7.905], [5.344, 2.146, 6.255], [7.089, 3.468, 5.522], [5.402, 10.285, 5.522], [6.409, 0.283, 3.51], [5.006, 0.142, 0.958], [7.259, 9.865, 9.581], [6.979, 6.848, 7.374], [7.993, 1.379, 7.634], [3.317, 2.478, 5.273]]}}, "run_times": ["melt and quenches on learned NEPs in LAMMPS, and an anneal on PET-MAD-S 1.6, 6 runs (139 to 141 atoms): 4,783 to 10,554 s each on 4 vCPUs (AMD EPYC, Intel Xeon).", "r²SCAN+rVV10 relaxation in VASP, 6 runs (139 to 141 atoms): 584 to 1,939 s each on 16 vCPUs (AMD EPYC, Intel Xeon).", "r²SCAN response to a field in VASP (140 atoms): 2,443 s on 16 vCPUs (AMD EPYC).", "r²SCAN+rVV10 force constants in VASP (140 atoms): 961 s on 16 vCPUs (AMD EPYC).", "r²SCAN+rVV10 elastic constants in VASP, 6 runs (139 to 141 atoms): 720 to 1,662 s each on 16 vCPUs (AMD EPYC, Intel Xeon).", "HSE06 levels in VASP, 4 runs (139 to 140 atoms): 95 to 707 s each on 16 vCPUs (AMD EPYC, Intel Xeon).", "r²SCAN optical spectrum in VASP, 4 runs (139 to 140 atoms): 504 to 3,592 s each on 16 vCPUs (AMD EPYC).", "r²SCAN response to a field in VASP, with no result, 3 runs: 52 to 112 s each on 16 vCPUs (AMD EPYC)."]}